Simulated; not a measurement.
{"formula": "La3CoGa2", "space_group": "C2/c", "property": "orbital make-up of the electronic states", "method": {"name": "r²SCAN, with Löwdin's projections of the states", "program": "our DFT code", "known_error": "In our tests on 61 crystals, our DFT code and VASP agreed within 0.05 eV on a centre and 1 point on a share nine times in ten, but another choice of orbitals often changes a share by 10 to 60% of itself, and typically moves a centre by 0.1 eV, or by 0.3 for an early metal's d and 0.7 for a metal's p."}, "notes": ["Our DFT code projects the states on free atoms' orbitals, made orthogonal by Löwdin's method, and our own script averages over energy, so counts and shares are approximate.", "A shell's centre is the mean energy of the middle 80% of its filled states, over all its element's atoms, and its marks are the means around their 10% and 90% points. Its count includes its share of the bonds, so a formally empty shell has one too.", "Energies are from the Fermi level, and states are counted down to −12 eV, or −17 for La 5d, Ga 4s and Ga 4p. A shell may have gaps between its marks, so its centre is a mean and needn't be a level. Weight in a distant band can pull a mark far out, and the centre too.", "Densities of states are of both spins, and are converged to about 5%, except beside narrow peaks and in dips. Those at the Fermi level are averaged over about 0.1 eV, so beside a steep edge they take in its tail.", "The rest of the states lies in shells that aren't named, such as most elements' outer s, or in no orbital, as between the atoms. Most metals' empty p shells aren't projected on, so their neighbours' counts and shares take in part of that weight.", "The d shell of La is wide enough to take in part of the neighbours' states, so its weight in the filled states and at the Fermi level can be too high.", "The f shell of La is empty in the free atom, so its count is mixed in from other states, and its weight in the filled states and at the Fermi level depends much on the projection.", "The remaining notes are on the crystal's structure and ground state.", "r²SCAN puts the magnetic metals Cr, Fe and Co too low in energy beside many of their compounds, so one that has been made can seem unstable, most of all where that element is among its competing phases."], "caution": "The crystal's structure or ground state is in some doubt; see the notes after the results.", "structure": {"cell": {"a": 10.157, "b": 9.672, "c": 6.507, "beta": 104.55}, "sites": [["La", "4e", 0, 0.065, 0.25], ["La", "8f", 0.1538, 0.3785, 1.0641], ["Co", "4e", 0, 0.8324, 0.25], ["Ga", "8f", 0.1552, 0.2941, 0.579]], "relaxed_in": "r²SCAN", "starting_structure": "a calculated one from the Alexandria database"}, "values": {"filled_shells": {"La 5d": {"electrons_per_atom": 2.2, "centre_eV": -1.65, "lower_mark_eV": -4.8, "upper_mark_eV": -0.3}, "La 4f": {"electrons_per_atom": 0.2, "centre_eV": -1.31, "lower_mark_eV": -2.8, "upper_mark_eV": -0.2}, "Co 3d": {"electrons_per_atom": 7.9, "centre_eV": -1.69, "lower_mark_eV": -2.4, "upper_mark_eV": -0.7}, "Ga 4s": {"electrons_per_atom": 1.1, "centre_eV": -6.25, "lower_mark_eV": -7.3, "upper_mark_eV": -3.9}, "Ga 4p": {"electrons_per_atom": 2.2, "centre_eV": -1.73, "lower_mark_eV": -4.4, "upper_mark_eV": -0.4}}, "states_at_the_fermi_level_per_eV_per_atom": 0.77, "mean_states_per_eV_per_atom_in_ranges_from_the_fermi_level": {"−1.5 to 0 eV": 1.0, "−0.3 to 0 eV": 0.82, "0 to 0.3 eV": 0.78, "0 to 1.5 eV": 0.83}, "shares_at_the_fermi_level_percent": {"La 5d": 50, "Ga 4p": 19, "Co 3d": 17, "La 4f": 6, "Ga 4s": 1, "the rest": 8}, "states_at_the_fermi_level_per_eV_per_atom_of_its_element": {"La 5d": 0.77, "La 4f": 0.089, "Co 3d": 0.79, "Ga 4s": 0.024, "Ga 4p": 0.44}}, "ground_state": {"method": "r²SCAN", "program": "our DFT code", "energy_above_hull_meV_per_atom": 53, "magnetic_order": "none"}, "notes_on_the_results": {"notes": ["Within 1.5 eV of the Fermi level the density of states, per eV and atom and averaged over about 0.1 eV, is highest (1.51) at −1.35 eV. It stays above half of that from −2.43 to +0.23 eV, which reaches beyond those 1.5 eV. Within 1.5 eV of the Fermi level it is lowest (0.71) at +1.05 eV.", "The remaining notes are on the crystal's structure and ground state.", "The crystal's relaxation moved far from the starting structure."]}, "run_times": {"this_property": ["Our DFT code, r²SCAN single point with density of states (12 atoms, 150 k-points, 1,100-point k-mesh for the density of states): 14 min on 4 vCPUs (Intel Xeon)."]}}